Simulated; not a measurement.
{"formula": "Zr3Pd3ZnIn2", "space_group": "Amm2", "property": "orbital make-up of the electronic states", "method": {"name": "r²SCAN, with Löwdin's projections of the states", "program": "our DFT code", "known_error": "In our tests on 61 crystals, our DFT code and VASP agreed within 0.05 eV on a centre and 1 point on a share nine times in ten, but another choice of orbitals often changes a share by 10 to 60% of itself, and typically moves a centre by 0.1 eV, or by 0.3 for an early metal's d and 0.7 for a metal's p."}, "notes": ["Our DFT code projects the states on free atoms' orbitals, made orthogonal by Löwdin's method, and our own script averages over energy, so counts and shares are approximate.", "A shell's centre is the mean energy of the middle 80% of its filled states, over all its element's atoms, and its marks are the means around their 10% and 90% points. Its count includes its share of the bonds, so a formally empty shell has one too.", "In our tests against measurement (in arXiv:1505.05245 and arXiv:2007.11150), r²SCAN put the d states of Zn and Cd 1.6 to 3.2 eV too high.", "Energies are from the Fermi level, and states are counted down to −12 eV, or −17 for Zr 4d, Zn 3d, In 5s and In 5p. A shell may have gaps between its marks, so its centre is a mean and needn't be a level. Weight in a distant band can pull a mark far out, and the centre too.", "Densities of states are of both spins, and are converged to about 5%, except beside narrow peaks and in dips. Those at the Fermi level are averaged over about 0.1 eV, so beside a steep edge they take in its tail.", "The rest of the states lies in shells that aren't named, such as most elements' outer s, or in no orbital, as between the atoms. Most metals' empty p shells aren't projected on, so their neighbours' counts and shares take in part of that weight.", "These states are calculated without spin–orbit coupling, which would split In 5p."], "structure": {"cell": {"a": 3.478, "b": 12.988, "c": 7.456}, "sites": [["Zr", "2a", 0, 0, 0], ["Zr", "4d", 0, 0.1909, 0.3789], ["Pd", "2a", 0, 0, 0.5646], ["Pd", "4e", 0.5, 0.1663, 0.0909], ["Zn", "2b", 0.5, 0, 0.308], ["In", "4e", 0.5, 0.1322, 0.7231]], "relaxed_in": "r²SCAN", "starting_structure": "a calculated one from the Open Quantum Materials Database"}, "values": {"filled_shells": {"Zr 4d": {"electrons_per_atom": 3.0, "centre_eV": -2.21, "lower_mark_eV": -5.2, "upper_mark_eV": -0.3}, "Pd 4d": {"electrons_per_atom": 9.2, "centre_eV": -3.79, "lower_mark_eV": -4.8, "upper_mark_eV": -2.6}, "Zn 3d": {"electrons_per_atom": 9.9, "centre_eV": -7.19, "lower_mark_eV": -7.3, "upper_mark_eV": -6.8}, "In 5s": {"electrons_per_atom": 1.1, "centre_eV": -6.12, "lower_mark_eV": -8.1, "upper_mark_eV": -2.0}, "In 5p": {"electrons_per_atom": 2.5, "centre_eV": -2.68, "lower_mark_eV": -5.8, "upper_mark_eV": -0.4}}, "states_at_the_fermi_level_per_eV_per_atom": 0.36, "mean_states_per_eV_per_atom_in_ranges_from_the_fermi_level": {"−1.5 to 0 eV": 0.61, "−0.3 to 0 eV": 0.59, "0 to 0.3 eV": 0.41, "0 to 1.5 eV": 0.64}, "shares_at_the_fermi_level_percent": {"Zr 4d": 53, "In 5p": 18, "Pd 4d": 11, "In 5s": 1, "the rest": 17}, "states_at_the_fermi_level_per_eV_per_atom_of_its_element": {"Zr 4d": 0.57, "Pd 4d": 0.12, "Zn 3d": 0.006, "In 5s": 0.021, "In 5p": 0.29}}, "ground_state": {"method": "r²SCAN", "program": "our DFT code", "energy_above_hull_meV_per_atom": 4, "magnetic_order": "none"}, "notes_on_the_results": {"notes": ["Within 1.5 eV of the Fermi level the density of states, per eV and atom and averaged over about 0.1 eV, is highest (1.09) at +1.25 eV. Within 1.5 eV of the Fermi level it is lowest (0.15) at +0.85 eV."]}, "run_times": {"this_property": ["Our DFT code, r²SCAN single point with density of states (9 atoms, 360 k-points, 1,900-point k-mesh for the density of states): 58 s on 16 vCPUs (AMD EPYC)."]}}